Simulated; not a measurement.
{"film": "amorphous InGaZnO₄ (cooled at 270 K/ps)", "defect": "an oxygen vacancy", "method": "Plane-wave PAW DFT in VASP 6.6.1, with the potentials In_d, Ga_d_GW, Zn, O and H, at 450 eV, in a periodic amorphous cell of about 72 metal atoms, made self-consistent at the one k-point (¼, ¼, ¼). Each run begins with a rough one in PBEsol, which in a charged cell gives a BRMIX warning, as it starts from neutral atoms. Every run is a single point at a structure that r²SCAN relaxed in our DFT code, in a cell that a learned potential had quenched. A defect's structure is a minimum from a search about one site. It needn't be the lowest there, nor its charge the stable one. The cell has one defect for about 100 O, and a uniform background cancels any charge. Its O are matched to the perfect film's by the least movement, which also names any vacant site, and a distance from the defect is from the nearest of that site and its H. The O K edge is the absorption of X-rays by one O's 1s electron, in the dipole approximation, as the mean of three polarisations. The cell is made self-consistent, without spin, with a whole 1s electron or half of one taken from that O and from the cell, in the meta-GGA r²SCAN or LAK. With that density held, the empty levels are found at four special k-points. A line's energy is its level, plus the cost in total energy of the whole hole in the same functional, plus one constant for each method, which puts crystalline ZnO's highest peak at 537.6 eV, the median of seven published spectra, which span 1.1 eV. Lines are Gaussians, 1 eV wide at half height, and there are no vibrations or excitations of a second electron. Everything is for 528 to 548 eV. The edge is where the cross-section first reaches 0.25 Mb, the mean energy is weighted by it, and a peak is a maximum that stands out by 3% of the highest. An initial-state shift is the depth of r²SCAN's 1s level with no hole, less the mean in the perfect cell. For that, the levels of the half of the atoms that lie furthest from the defect are aligned with the perfect cell's. The O is the hydroxyl's, or at a vacancy the one within 4 Å whose level the vacancy changes most, up or down. It's compared with the O at the same site of the perfect film. A film's spectrum would be the mean over all its O. In, Ga and Zn count as bonded to O within 2.65, 2.35 and 2.5 Å, and to H within 2.45, 2.2 and 2.25, and H to O within 1.3.", "film's_making": "The film is modelled by 8 cubic, periodic and stoichiometric cells of 168 atoms, with no surface and no hydrogen of their own. A learned potential cooled each from a melt, at 270 K/ps from 1,900 to 700 K, at no pressure. r²SCAN relaxed the cells to zero pressure, though a cube keeps a shear stress of about 1 GPa, and aged them: it put a vacancy (neutral, and +2) or a proton at each O, or a hydride beside each metal atom, relaxed, undid that and relaxed again, and kept any form that was over 0.04 eV lower with no O–O or metal–metal bond. A wider search can still find lower ones. A sputtered or ALD film isn't made so, and its structure may differ.", "known_errors": "At three sites in r²SCAN with a whole hole, a 3×3×3 mesh in place of the four k-points changed the cross-section by 1% on average, and moved the edge and peaks by at most 0.1 eV, though a faint peak can come or go. No larger cell was tried, and no second code has repeated a spectrum.", "lab_check": "Six measured peaks of crystalline β-Ga₂O₃, In₂O₃ and Mg(OH)₂ were compared with our nearest ones. On the scale that we had fixed beforehand, from the highest peaks of ZnO and MgO, r²SCAN's with a whole hole were 1.0 eV off on average, or 30% of the peaks' spacing, which misses our bar of 15%. That matched different peaks of MgO, so after seeing the spectra we set the scale here on ZnO alone. On it the miss is 0.5 eV (15%) with a whole hole in either functional, which is no fresh test. Half a hole does as well on the oxides, but gives no separate first peak in the hydroxide. The heights weren't checked, and we found no measured spectrum of a film like these or of a defect.", "series": "O K edges: oxygen vacancies in amorphous InGaZnO₄ (cooled at 270 K/ps)", "cell": {"name": "cell 5, site 112", "atoms_with_no_defect": "In24 Ga24 Zn24 O96", "side_Å": 12.91, "film's_density_g/cm³": 5.75}, "charge": "0", "metals_about_the_vacant_site_in_the_perfect_film": "In2Ga", "atoms_within_4_Å_of_the_defect_or_described_below,_by_their_numbers_in_this_cell,_xyz_in_Å": "the vacant site: 0.00 0.00 0.00; In 4: -1.26 -0.98 -0.49; In 13: 0.15 0.69 1.67; O 109: -0.45 0.05 -2.15; Ga 39: 0.27 1.75 -1.65; O 84: -2.86 0.32 0.03; O 117: 2.05 -2.18 -0.55; O 78: 0.76 2.99 -0.30; O 156: -1.55 2.31 -1.39; O 163: -0.84 -3.03 0.12; O 147: -1.20 2.25 2.24; Ga 34: 2.56 -2.07 1.18; O 115: 1.01 -0.18 3.39; O 79: 1.76 1.55 -2.66; O 81: 1.93 2.16 2.23; O 74: 3.39 -0.46 1.30; In 19: -1.39 3.45 0.45; Zn 49: 0.72 -3.53 -1.18; O 89: -2.81 -2.07 -1.50; O 97: 1.33 -2.77 2.38; Ga 28: -1.60 0.36 -3.54; Ga 38: 2.38 3.06 0.67", "about_this_form": ["The perfect film here is a lower form of the cell, to which the search for this defect led.", "The film doesn't go back once this defect is undone, so its changes include a lasting rearrangement."], "O": "atom 163", "is": "the most changed O within 4 Å", "neighbours_(and_how_many_O_each_metal_has)": "Zn at 1.93 Å (4 O), Zn at 2.09 Å (4 O), In at 2.18 Å (4 O), In at 2.23 Å (6 O)", "from_the_defect_Å": 3.15, "in_the_perfect_film": "Zn at 1.92 Å (4 O), In at 2.08 Å (6 O), In at 2.09 Å (5 O)", "moved_from_there_Å": 0.56, "initial-state_shift_in_r²SCAN_eV": 0.2, "of_which_the_change_from_the_perfect_film_eV": 0.55, "absorption_in_the_perfect_film": {"cross-section_in_Mb_at_every_0.5_eV_from_528_eV": {"r²SCAN, whole hole": "0.00 0.00 0.00 0.00 0.01 0.04 0.13 0.28 0.48 0.72 0.82 0.85 0.93 0.91 0.78 0.72 0.76 0.81 0.75 0.67 0.63 0.60 0.59 0.56 0.47 0.39 0.38 0.38 0.36 0.34 0.29 0.23 0.20 0.22 0.26 0.29 0.34 0.38 0.38 0.39 0.42", "r²SCAN, half a hole": "0.00 0.00 0.00 0.01 0.03 0.09 0.17 0.31 0.50 0.65 0.75 0.86 0.92 0.92 0.88 0.89 0.98 0.99 0.91 0.85 0.82 0.82 0.81 0.71 0.57 0.53 0.51 0.48 0.48 0.42 0.32 0.25 0.25 0.28 0.31 0.34 0.38 0.38 0.39 0.42 0.43", "LAK, whole hole": "0.00 0.00 0.00 0.00 0.01 0.05 0.14 0.29 0.50 0.75 0.83 0.86 0.93 0.89 0.78 0.73 0.77 0.78 0.71 0.64 0.60 0.56 0.54 0.51 0.44 0.37 0.37 0.37 0.34 0.33 0.28 0.22 0.20 0.22 0.26 0.30 0.34 0.37 0.37 0.39 0.42"}, "peaks_in_eV_(and_Mb)": {"r²SCAN, whole hole": "534.2 (0.94), 536.4 (0.81)", "r²SCAN, half a hole": "534.3 (0.93), 536.2 (1.01)", "LAK, whole hole": "534.1 (0.93), 536.3 (0.79)"}, "edge_eV": {"r²SCAN, whole hole": 531.43, "r²SCAN, half a hole": 531.31, "LAK, whole hole": 531.39}, "mean_energy_eV": {"r²SCAN, whole hole": 538.05, "r²SCAN, half a hole": 538.19, "LAK, whole hole": 537.99}}, "absorption_with_the_defect": {"cross-section_in_Mb_at_every_0.5_eV_from_528_eV": {"r²SCAN, whole hole": "0.00 0.00 0.00 0.00 0.00 0.03 0.13 0.29 0.41 0.65 0.85 0.91 0.91 0.89 0.89 0.83 0.67 0.59 0.57 0.62 0.68 0.64 0.55 0.48 0.46 0.50 0.55 0.58 0.56 0.50 0.40 0.32 0.27 0.30 0.35 0.38 0.35 0.32 0.32 0.33 0.34", "r²SCAN, half a hole": "0.00 0.00 0.00 0.00 0.03 0.10 0.25 0.38 0.50 0.65 0.79 0.97 0.98 0.89 0.97 0.98 0.84 0.75 0.74 0.81 0.81 0.75 0.65 0.60 0.60 0.62 0.67 0.72 0.71 0.60 0.45 0.36 0.35 0.41 0.45 0.42 0.37 0.36 0.36 0.36 0.41", "LAK, whole hole": "0.00 0.00 0.00 0.00 0.01 0.04 0.15 0.29 0.44 0.70 0.88 0.92 0.89 0.85 0.85 0.78 0.64 0.56 0.54 0.60 0.64 0.59 0.52 0.45 0.44 0.49 0.54 0.56 0.55 0.47 0.38 0.31 0.27 0.29 0.35 0.37 0.34 0.32 0.33 0.33 0.35"}, "peaks_in_eV_(and_Mb)": {"r²SCAN, whole hole": "533.8 (0.92), 538.0 (0.68), 541.5 (0.58), 545.4 (0.38)", "r²SCAN, half a hole": "533.8 (1.01), 535.3 (1.00), 537.7 (0.82), 541.7 (0.73), 545.0 (0.45)", "LAK, whole hole": "533.5 (0.92), 537.9 (0.64), 541.5 (0.56), 545.4 (0.37)"}, "edge_eV": {"r²SCAN, whole hole": 531.38, "r²SCAN, half a hole": 530.99, "LAK, whole hole": 531.34}, "mean_energy_eV": {"r²SCAN, whole hole": 538.33, "r²SCAN, half a hole": 538.4, "LAK, whole hole": 538.28}}, "change_from_the_perfect_film_eV": {"edge": {"r²SCAN, whole hole": -0.05, "r²SCAN, half a hole": -0.32, "LAK, whole hole": -0.05}, "mean energy": {"r²SCAN, whole hole": 0.28, "r²SCAN, half a hole": 0.2, "LAK, whole hole": 0.29}}, "run_times": ["r²SCAN ground state, with core levels and field gradients, in VASP, 2 runs (167 to 168 atoms): 686 to 734 s each on 16 vCPUs (AMD EPYC, Intel Xeon).", "r²SCAN single point with a core hole, and its absorption at that density, in VASP, 2 runs (167 to 168 atoms): 2,545 to 3,339 s each on 16 vCPUs (AMD EPYC).", "r²SCAN single point with half a core hole, and its absorption at that density, in VASP, 2 runs (167 to 168 atoms): 1,419 to 2,210 s each on 16 vCPUs (AMD EPYC).", "LAK single point with a core hole, and its absorption at that density, in VASP, 2 runs (167 to 168 atoms): 1,886 to 2,327 s each on 16 vCPUs (Intel Xeon).", "LAK ground state, with core levels and field gradients, in VASP, 2 runs (167 to 168 atoms): 752 to 1,026 s each on 16 vCPUs (AMD EPYC, Intel Xeon)."]}